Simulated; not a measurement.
{"formula": "V3Sb(PO4)4", "space_group": "Pm", "property": "magnetic ordering temperature, exchange couplings and magnons", "method": {"name": "r²SCAN+U (U = 1 eV on V) fit to collinear orders' energies, with a classical Monte Carlo", "program": "The DFT code and UppASD 6.0.2", "known_error": "On oxides and fluorides with a U it was mostly too low, and came within a quarter of the measured ordering temperature for 7 of 9 in our first test but only 1 of 11 in a second, where it gave 0.1 to 2 times the measured one, and it was far too high for a ferromagnetic iodide."}, "notes": ["These values belong to the calculated collinear order, which may well not be the real one, and another order would have others.", "The couplings are from the energies of collinear orders, with the relaxed crystal held. 25 runs were made, in cells of up to 48 atoms. The k-meshes have 16 to 36 points.", "The model leaves out anisotropy, which can hold a collinear order against a small gain.", "The Curie–Weiss temperature is much rougher than an ordering temperature, and can have the wrong sign where couplings compete.", "A coupling's neighbours are the number of such pairs that an atom of its first site has, on average.", "With the same couplings, quantum spins S would have mean-field and Curie–Weiss temperatures (S + 1)/S times as large as these classical ones.", "With a U the couplings and magnons may still be too strong. Classical spins order too low, which can hide that in the temperature.", "An element's sites are numbered as they come in the structure.", "The values leave out spin–orbit coupling.", "The remaining notes are on the crystal's structure and ground state.", "In our tests on oxides, the gap in r²SCAN with a U missed measured ones by 0.5 eV on average, and was about as often too wide as too narrow.", "r²SCAN+U can choose the wrong magnetic order, or give one to a crystal that really has none."], "caution": "Some of these results are doubtful; see the notes after them.", "structure": {"cell": {"a": 4.932, "b": 5.811, "c": 10.442, "beta": 85.66}, "sites": [["V", "1a", 0, 0, 0], ["V", "1a", 0.4346, 0, 0.5299], ["V", "1b", 0.508, 0.5, 0.9619], ["Sb", "1b", 0.9578, 0.5, 0.4566], ["P", "1a", 0.5883, 0, 0.8315], ["P", "1a", 0.8806, 0, 0.3366], ["P", "1b", 0.0489, 0.5, 0.1178], ["P", "1b", 0.4065, 0.5, 0.659], ["O", "1a", 0.1632, 0, 0.3834], ["O", "1a", 0.2815, 0, 0.8608], ["O", "1a", 0.6608, 0, 0.6883], ["O", "1a", 0.8667, 0, 0.1926], ["O", "1b", 0.0998, 0.5, 0.2573], ["O", "1b", 0.3388, 0.5, 0.8015], ["O", "1b", 0.7122, 0.5, 0.6268], ["O", "1b", 0.7494, 0.5, 0.0975], ["O", "2c", 0.2048, 0.2952, 0.0476], ["O", "2c", 0.278, 0.2871, 0.5953], ["O", "2c", 0.7067, 0.2027, 0.4056], ["O", "2c", 0.7266, 0.2032, 0.9033]], "relaxed_in": "r²SCAN+U (U = 1 eV on V)", "starting_structure": "a calculated one from the Materials Project"}, "values": {"curie_temperature_K": null, "mean_field_temperature_K": null, "curie_weiss_temperature_K": 25, "model_keeps_the_order": false, "magnon_bandwidth_meV": null, "mean_spins_with_what_they_induce_μB": {"V1": 2.0, "V2": 2.0, "V3": 2.0}, "chief_couplings": [{"pair": "V1–V3", "distance_Å": 3.83, "neighbours": 2, "J_meV": 2.89}, {"pair": "V1–V3", "distance_Å": 3.83, "neighbours": 2, "J_meV": 1.92}, {"pair": "V1–V1", "distance_Å": 4.93, "neighbours": 2, "J_meV": 0.32}, {"pair": "V1–V1", "distance_Å": 5.81, "neighbours": 2, "J_meV": -0.41}, {"pair": "V1–V1", "distance_Å": 7.62, "neighbours": 4, "J_meV": 0.04}, {"pair": "V2–V2", "distance_Å": 4.93, "neighbours": 2, "J_meV": 0.08}, {"pair": "V3–V3", "distance_Å": 4.93, "neighbours": 2, "J_meV": 0.42}, {"pair": "V3–V3", "distance_Å": 5.81, "neighbours": 2, "J_meV": -0.34}, {"pair": "V1–V2", "distance_Å": 5.21, "neighbours": 1, "J_meV": 0.13}, {"pair": "V1–V2", "distance_Å": 5.83, "neighbours": 1, "J_meV": 0.03}, {"pair": "V1–V2", "distance_Å": 6.0, "neighbours": 1, "J_meV": 0.41}, {"pair": "V1–V2", "distance_Å": 6.08, "neighbours": 1, "J_meV": 0.07}, {"pair": "V2–V3", "distance_Å": 5.4, "neighbours": 2, "J_meV": -0.41}, {"pair": "V2–V3", "distance_Å": 6.59, "neighbours": 2, "J_meV": 0.02}]}, "ground_state": {"method": "r²SCAN+U", "program": "dft", "energy_above_hull_meV_per_atom": 86, "magnetic_order": "ferromagnetic", "kind_of_order_is_decided_in_this_method": false}, "notes_on_the_results": {"notes": ["They are fitted to E = −Σ J e·e over pairs of unit vectors, so a positive J favours parallel spins. There are 16 couplings, out to 7.6 Å, which take in those of longer bonds. Of the couplings, 2 are too small to tell from none, and taken as none. The fit has no separate term for 2 bonds within that reach, the shortest at 7.62 Å, so their couplings are either missing or taken in by others. The fit misses the energies by 0.02 meV per spin, where those energies span 7.3 meV per spin. One of the orders lies 0.41 meV per spin below the calculated order.", "All of one atom's couplings add up to: V1 +10.2, V2 +0.04, V3 +9.00 meV.", "Cooled in UppASD, the model ends in another collinear order, 0.43 meV per spin below this order. That gain is 11.9% of the cooled state's energy. In that state the V1–V2 pairs at 5.21 Å that are parallel in this order have a mean cosine of −1.00, and the V2–V3 pairs at 5.40 Å that are parallel in this order have a mean cosine of −1.00.", "In a classical Monte Carlo (UppASD) the cooled state orders at 19 K, against 38 K in mean field. Since that state isn't the collinear order that was calculated, neither of its temperatures is given as a value.", "The remaining notes are on the crystal's structure and ground state.", "The magnetic order is undecided, since the lowest states are too close to rank with confidence."]}, "run_times": {"this_property": ["r²SCAN+U single point, 21 runs (48 atoms, spin-polarised): from 15 s (16 k-points) to 41 s (18 k-points) on 16 vCPUs (AMD EPYC), summing to 9.1 min.", "r²SCAN+U single point, 4 runs (24 atoms, 36 k-points, spin-polarised): 39 to 50 s each on 4 vCPUs (AMD EPYC), summing to 3.0 min.", "UppASD, classical Heisenberg Monte Carlo temperature scan with the model's ground state (3 spins and 19 couplings per cell, supercells of some thousands of spins): 40 s on 16 vCPUs (AMD EPYC).", "Together these used 2.8 vCPU-hours."]}}